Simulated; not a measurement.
{"series": "H that takes the H off one passivated site (at H111, a dangling bond on Si, backed by three Si) in a stack of HfO₂ on Si(001), by that H", "what_changes": "that H", "about": "These values are gathered from the members' own records, and the series may have further members that aren't given here. A pair of members is compared in the methods that have both. The methods disagree on it if two put it in opposite orders, each by more than any stated margin, and it's otherwise too close to tell if one is within that margin. Signs are counted likewise. A percentage is null where the mean size is within the margin. Agreement between methods doesn't show that they're right.", "quantities": [{"quantity": "the barrier from the start, in eV", "methods_and_checks": ["Plane-wave PAW DFT, with waves that fade out about a cutoff of 510 eV and end at 561, the one k-point (¼, ¼, ¼) and 0.01 eV of Gaussian smearing. A learned potential proposed each route, and r²SCAN and HSE06 each relaxed its ends and its elastic band, unless a member's note says otherwise. The other hybrids are single points on HSE06's path, and the other functionals on r²SCAN's. Each member has its own lowest route, so the partner atoms can differ, as well as what the series changes. A route has a start and an end. Each is this route's own local minimum, with the reactants or the products side by side, and their lowest form can lie well under it. A site alone was relaxed once from the clean stack's structure, with no search for lower forms. Against 10 measured activation energies of H₂'s reaction with dangling bonds and of the H's loss, with zero-point terms, HSE06 was 0.35 eV off on average (16% of their size). That missed our marks, but beat predicting no change between like cases. The others' mean misses were: HISS 0.36 eV (17%), r²SCAN 0.39 eV (18%). At the Si and Ge of a channel, its barriers counted from H₂ in the gas were on average 0.33 eV too low (21%), and its energies to free an H atom 0.48 eV too high (18%). Some of the measured barriers count from H₂ dissolved in the oxide, which could move that first error by 0.1 eV (6%) either way. Those are all in Si, SiGe, SiC or SiO₂, and no other material's, passivant's or step's energy was checked. For HfO₂ on Si(001), the HSE06 barrier for holes from Si into amorphous HfO₂, as a mean over its interfaces, is 0.20 eV (8%) under the median of 6 laboratories' measurements, which span 0.6 eV. For HfO₂ on Si(001), the HSE06 barrier for electrons from the valence edge of Si into amorphous HfO₂, as a mean over its interfaces, is 0.07 eV (2%) under one laboratory's measurement. "], "members": [{"member": "H in a bond of the channel, with the charge +1", "note": "The step is Si–H + H in a bond of the channel → bare Si + H₂, in a cell of charge +1. HSE06 gave no path of its own. Its end relaxed to quite another structure. The hybrids' values are single points on r²SCAN's path.", "HSE06": 2.49, "HISS": 2.86, "r²SCAN": 2.38}, {"member": "H in a bond of the channel, with the charge −1", "note": "The step is Si–H + H in a bond of the channel → bare Si + H₂, in a cell of charge −1. In r²SCAN another route's end, with the products placed otherwise, lies 0.19 eV under this one's, so the barrier from there is that much higher.", "HSE06": 0.87, "HISS": 1.06, "r²SCAN": 0.79}], "agreement": {"margin": 0.05, "all methods": {"on_each_member's_sign": {"agree": 2, "disagree": 0}, "on_each_pair's_order": {"agree": 1, "disagree": 0}}, "HISS against HSE06": {"on_each_member's_sign": {"agree": 2, "disagree": 0}, "on_each_pair's_order": {"agree": 1, "disagree": 0}, "mean_difference": 0.28, "mean_absolute_difference_as_percent_of_the_mean_size": 16.7, "mean_absolute_difference_in_changes_between_members_as_percent_of_their_mean_size": 11.1}, "r²SCAN against HSE06": {"on_each_member's_sign": {"agree": 2, "disagree": 0}, "on_each_pair's_order": {"agree": 1, "disagree": 0}, "mean_difference": -0.095, "mean_absolute_difference_as_percent_of_the_mean_size": 5.7, "mean_absolute_difference_in_changes_between_members_as_percent_of_their_mean_size": 1.9}}}, {"quantity": "the reverse barrier, in eV", "methods_and_checks": ["Plane-wave PAW DFT, with waves that fade out about a cutoff of 510 eV and end at 561, the one k-point (¼, ¼, ¼) and 0.01 eV of Gaussian smearing. A learned potential proposed each route, and r²SCAN and HSE06 each relaxed its ends and its elastic band, unless a member's note says otherwise. The other hybrids are single points on HSE06's path, and the other functionals on r²SCAN's. Each member has its own lowest route, so the partner atoms can differ, as well as what the series changes. A route has a start and an end. Each is this route's own local minimum, with the reactants or the products side by side, and their lowest form can lie well under it. A site alone was relaxed once from the clean stack's structure, with no search for lower forms. Against 10 measured activation energies of H₂'s reaction with dangling bonds and of the H's loss, with zero-point terms, HSE06 was 0.35 eV off on average (16% of their size). That missed our marks, but beat predicting no change between like cases. The others' mean misses were: HISS 0.36 eV (17%), r²SCAN 0.39 eV (18%). At the Si and Ge of a channel, its barriers counted from H₂ in the gas were on average 0.33 eV too low (21%), and its energies to free an H atom 0.48 eV too high (18%). Some of the measured barriers count from H₂ dissolved in the oxide, which could move that first error by 0.1 eV (6%) either way. Those are all in Si, SiGe, SiC or SiO₂, and no other material's, passivant's or step's energy was checked. For HfO₂ on Si(001), the HSE06 barrier for holes from Si into amorphous HfO₂, as a mean over its interfaces, is 0.20 eV (8%) under the median of 6 laboratories' measurements, which span 0.6 eV. For HfO₂ on Si(001), the HSE06 barrier for electrons from the valence edge of Si into amorphous HfO₂, as a mean over its interfaces, is 0.07 eV (2%) under one laboratory's measurement. "], "members": [{"member": "H in a bond of the channel, with the charge +1", "note": "The step is Si–H + H in a bond of the channel → bare Si + H₂, in a cell of charge +1. HSE06 gave no path of its own. Its end relaxed to quite another structure. The hybrids' values are single points on r²SCAN's path.", "HSE06": 1.84, "HISS": 2.08, "r²SCAN": 1.75}, {"member": "H in a bond of the channel, with the charge −1", "note": "The step is Si–H + H in a bond of the channel → bare Si + H₂, in a cell of charge −1. In r²SCAN another route's end, with the products placed otherwise, lies 0.19 eV under this one's, so the barrier from there is that much higher.", "HSE06": 0.72, "HISS": 0.84, "r²SCAN": 0.67}], "agreement": {"margin": 0.05, "all methods": {"on_each_member's_sign": {"agree": 2, "disagree": 0}, "on_each_pair's_order": {"agree": 1, "disagree": 0}}, "HISS against HSE06": {"on_each_member's_sign": {"agree": 2, "disagree": 0}, "on_each_pair's_order": {"agree": 1, "disagree": 0}, "mean_difference": 0.18, "mean_absolute_difference_as_percent_of_the_mean_size": 14.1, "mean_absolute_difference_in_changes_between_members_as_percent_of_their_mean_size": 10.7}, "r²SCAN against HSE06": {"on_each_member's_sign": {"agree": 2, "disagree": 0}, "on_each_pair's_order": {"agree": 1, "disagree": 0}, "mean_difference": -0.07, "mean_absolute_difference_as_percent_of_the_mean_size": 5.5, "mean_absolute_difference_in_changes_between_members_as_percent_of_their_mean_size": 3.6}}}, {"quantity": "the reaction energy, in eV", "methods_and_checks": ["Plane-wave PAW DFT, with waves that fade out about a cutoff of 510 eV and end at 561, the one k-point (¼, ¼, ¼) and 0.01 eV of Gaussian smearing. A learned potential proposed each route, and r²SCAN and HSE06 each relaxed its ends and its elastic band, unless a member's note says otherwise. The other hybrids are single points on HSE06's path, and the other functionals on r²SCAN's. Each member has its own lowest route, so the partner atoms can differ, as well as what the series changes. A route has a start and an end. Each is this route's own local minimum, with the reactants or the products side by side, and their lowest form can lie well under it. A site alone was relaxed once from the clean stack's structure, with no search for lower forms. Against 10 measured activation energies of H₂'s reaction with dangling bonds and of the H's loss, with zero-point terms, HSE06 was 0.35 eV off on average (16% of their size). That missed our marks, but beat predicting no change between like cases. The others' mean misses were: HISS 0.36 eV (17%), r²SCAN 0.39 eV (18%). At the Si and Ge of a channel, its barriers counted from H₂ in the gas were on average 0.33 eV too low (21%), and its energies to free an H atom 0.48 eV too high (18%). Some of the measured barriers count from H₂ dissolved in the oxide, which could move that first error by 0.1 eV (6%) either way. Those are all in Si, SiGe, SiC or SiO₂, and no other material's, passivant's or step's energy was checked. For HfO₂ on Si(001), the HSE06 barrier for holes from Si into amorphous HfO₂, as a mean over its interfaces, is 0.20 eV (8%) under the median of 6 laboratories' measurements, which span 0.6 eV. For HfO₂ on Si(001), the HSE06 barrier for electrons from the valence edge of Si into amorphous HfO₂, as a mean over its interfaces, is 0.07 eV (2%) under one laboratory's measurement. "], "members": [{"member": "H in a bond of the channel, with the charge +1", "note": "The step is Si–H + H in a bond of the channel → bare Si + H₂, in a cell of charge +1. HSE06 gave no path of its own. Its end relaxed to quite another structure. The hybrids' values are single points on r²SCAN's path.", "HSE06": 0.65, "HISS": 0.77, "r²SCAN": 0.62}, {"member": "H in a bond of the channel, with the charge −1", "note": "The step is Si–H + H in a bond of the channel → bare Si + H₂, in a cell of charge −1. In r²SCAN another route's end, with the products placed otherwise, lies 0.19 eV under this one's, so the barrier from there is that much higher.", "HSE06": 0.15, "HISS": 0.22, "r²SCAN": 0.12}], "agreement": {"margin": 0.05, "all methods": {"on_each_member's_sign": {"agree": 2, "disagree": 0}, "on_each_pair's_order": {"agree": 1, "disagree": 0}}, "HISS against HSE06": {"on_each_member's_sign": {"agree": 2, "disagree": 0}, "on_each_pair's_order": {"agree": 1, "disagree": 0}, "mean_difference": 0.095, "mean_absolute_difference_as_percent_of_the_mean_size": 23.8, "mean_absolute_difference_in_changes_between_members_as_percent_of_their_mean_size": 10.0}, "r²SCAN against HSE06": {"on_each_member's_sign": {"agree": 2, "disagree": 0}, "on_each_pair's_order": {"agree": 1, "disagree": 0}, "mean_difference": -0.03, "mean_absolute_difference_as_percent_of_the_mean_size": 7.5, "mean_absolute_difference_in_changes_between_members_as_percent_of_their_mean_size": 0.0}}}]}